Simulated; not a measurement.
{"formula": "Rb2BaPu3O12", "space_group": "P-1", "property": "magnetic ground state among collinear orders", "method": {"name": "r²SCAN+U (U = 1 eV on Pu)", "program": "dft", "known_error": "Our tests don't give its error for the magnetic order of a compound of Np or Pu, and it can choose the wrong order, or give one to a crystal that really has none."}, "notes": ["The moments are spins alone, and a site's is that within a sphere whose radius is about 0.4 of its atom's shortest bond.", "A label such as Pu1 counts that element's sites, in the structure's order.", "The values with spin–orbit coupling rest on a further run, with no atom moved and the spins started along c. All the others leave it out. A small change in an actinide's spin doesn't show that the coupling matters little.", "The moments on plutonium are the spins alone, without the orbital moment, which opposes the spin and is usually as large or larger. The real moments on plutonium, and their order, may be quite different, or they may vanish.", "With spin–orbit coupling a gap in r²SCAN+U is usually too narrow, so it needn't be nearer the real one than the gap without.", "With a U, an order of the f orbitals can distort a crystal far more than it really does."], "caution": "Some of these results are doubtful; see the notes after them.", "values": {"magnetic_order": "ferrimagnetic", "kind_of_order_is_decided_in_this_method": false, "net_moment_μB_per_formula_unit": 2.0, "magnetisation_T": 0.073, "site_moments_μB": {"Pu1": 1.7, "Pu3": -1.05, "Pu2": 1.13, "O5": 0.06, "O1": -0.1, "O3": -0.06, "O2": -0.1, "O6": 0.05}, "with_spin_orbit": {"sizes_of_spin_moments_μB": {"Pu": {"from": 0.99, "to": 1.56}}, "net_spin_moment_μB_per_formula_unit": 1.88}, "without_it_on_the_same_k_points": {"sizes_of_spin_moments_μB": {"Pu": {"from": 1.05, "to": 1.7}}, "net_spin_moment_μB_per_formula_unit": 2.0}, "list_of_orders": [{"order": "spins opposed in all of the Pu1–Pu3 pairs at 3.98 Å, none of the Pu1–Pu2 pairs at 3.99 Å, all of the Pu2–Pu3 pairs at 4.04 Å, none at 6.12 Å and all of the Pu1–Pu2 pairs at 6.23 Å", "energy_meV_per_magnetic_atom": -6.5}, {"order": "the ground state's order (spins opposed in all of the Pu1–Pu3 pairs at 3.98 Å, none of the Pu1–Pu2 pairs at 3.99 Å, all of the Pu2–Pu3 pairs at 4.04 Å, all at 6.12 Å and none of the Pu1–Pu2 pairs at 6.23 Å)", "energy_meV_per_magnetic_atom": -5.8}, {"order": "spins opposed in half of the Pu1–Pu3 pairs at 3.98 Å, none of the Pu1–Pu2 pairs at 3.99 Å, half of the Pu2–Pu3 pairs at 4.04 Å, half at 6.12 Å and all of the Pu1–Pu2 pairs at 6.23 Å", "energy_meV_per_magnetic_atom": -3.0}, {"order": "parallel spins", "energy_meV_per_magnetic_atom": 0}]}, "structure": {"cell": {"a": 7.332, "b": 7.339, "c": 7.454, "alpha": 65.4, "beta": 65.28, "gamma": 66.92}, "sites": [["Rb", "2i", 0.3999, 0.4035, 0.3771], ["Ba", "1a", 0, 0, 0], ["Pu", "1b", 0, 0, 0.5], ["Pu", "1c", 0, 0.5, 0], ["Pu", "1d", 0.5, 0, 0], ["O", "2i", 0.1135, 0.7332, 0.7405], ["O", "2i", 0.1253, 0.1392, 0.542], ["O", "2i", 0.1272, 0.5484, 0.1333], ["O", "2i", 0.2643, 0.2715, 0.8958], ["O", "2i", 0.2724, 0.8857, 0.2476], ["O", "2i", 0.4562, 0.8806, 0.8564]], "relaxed_in": "r²SCAN+U (U = 1 eV on Pu)", "starting_structure": "a calculated one from the Alexandria database"}, "ground_state": {"method": "r²SCAN+U", "program": "dft", "energy_above_hull_meV_per_atom": 39}, "notes_on_the_results": {"notes": ["By their coarse meshes of k-points, the list's energies can be several meV off.", "The crystal's relaxation began in space group R-3m with 18 atoms in the primitive cell, and didn't keep that symmetry.", "The magnetic order is undecided, since the lowest states are too close to rank with confidence. One of them has opposed spins and no net moment, and the values are for another. Spins are opposed in all of the Pu1–Pu3 pairs at 3.99 Å and in none of the Pu1–Pu2 pairs at 4.00 Å. The pairs that O bridges at over 140° are Pu–O–Pu at 4.04 Å (142°), all opposed.", "This is the lowest state found from 21 collinear starts. The list's distances and energies, per Pu, are from rougher runs with fewer k-points, on the structure relaxed from parallel spins. With the two compared states relaxed and with the full k-points, this state lies 6.2 meV per Pu below parallel spins. The order that is lowest in the list ends 0.2 meV per Pu above this one. The list leaves out further states, from −2.8 up.", "The electrons with a U may settle in several states, and this is the lowest that a search found in this cell. The orbitals with a U have less symmetry than the starting structure, and the atoms were free to follow. A run that starts from free atoms' orbitals, with high parallel spins, ends instead in a metal. That lies 4 meV per atom above the lowest state that a search of the orbitals finds, with both on a starting guess that a learned potential had relaxed and DFT hadn't."]}}